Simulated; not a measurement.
{"formula": "Cu2V2O7", "space_group": "C2/c", "property": "lattice thermal conductivity", "of": {"temperature_K": 300}, "method": {"name": "the phonons' Boltzmann equation with three-phonon, four-phonon and isotope scattering but none by spins, and wave-like tunnelling between branches, on forces from r²SCAN", "program": "The DFT code, and phono3py 4.13, with our own scripts for the force constants, the four-phonon rates and the isotopes' scattering", "known_error": "In our test of r²SCAN near 300 K on 44 crystals that are bonded in three dimensions, it lay typically 13% above single crystals' measured values and 50% above polycrystals', and one in ten was off by a factor of 2. None of those was a metal or a magnet, or held hydrogen. Our first tests had four-phonon rates from the quartic constants alone. With this record's method, on r²SCAN's or r²SCAN+rVV10's forces from the DFT code, 68 crystals' conductivities near 300 K lay a median of 12% above their measured values, and missed them by a factor of 1.3 on average. Most of those have no molecular ion."}, "notes": ["The conductivity is a mean over directions, for the perfect lattice as it is at 0 K, whether or not that survives to this temperature.", "The force constants were fitted to the forces in 70 randomly displaced supercells, with Born charges found by perturbation theory with PBEsol+U, on the crystal as relaxed in that.", "The forces are those of the antiferromagnetic state that was calculated, at 0 K. Heat that the spins carry is left out, and so is their scattering of phonons. That scattering would lower the lattice's part, above all where the spins are disordered. In our test at 300 K, MnF₂, MnO and MnTe, and NiO and Fe₂O₃ with a U, came out at 0.7 to 1.4 times their measured conductivities, but Cr₂O₃ at 3.4 times.", "The strongest bonds set the cubic forces' share, which says little of a loosely held atom.", "The carriers' medians are weighted by the heat that each mode carries, and that of the free path needn't be the product of the other two. These medians follow whichever modes still carry the heat, so more scattering can raise them.", "Branches are counted from the lowest at each wavevector.", "The phonons' mesh has 250 wavevectors, and a listed mode's share of the heat is that of all its equivalent wavevectors together. The modes nearest Γ also stand for the longer waves that the mesh misses, so their shares, and those of the lowest frequencies, depend on the mesh.", "Tunnelling between branches is in the conductivity, and is left out of the shares of the heat and of the medians. Tunnelling isn't calculated again for any figure in grains, with one isotope or without four-phonon scattering.", "The grains' walls are taken to scatter every phonon.", "The heat capacity and the diffusivity too are the vibrations' alone.", "Wavevectors q are in the reciprocal axes of the conventional cell.", "The remaining notes are on the crystal's structure and ground state.", "r²SCAN can choose the wrong magnetic order, or give one to a crystal that really has none."], "caution": "The crystal's structure or ground state is in some doubt; see the notes after the results.", "values": {"conductivity_W_per_m_K": 2.7, "conductivity_by_axis_W_per_m_K": {"a": 2.0, "b": 2.8, "c": 3.4}, "principal_conductivities_W_per_m_K": [1.8, 2.8, 3.5], "isotopically_pure_conductivity_W_per_m_K": 2.7, "conductivity_in_100_nm_grains_W_per_m_K": 2.3, "lattice_thermal_diffusivity_mm2_per_s": 1.2, "isochoric_heat_capacity_MJ_per_m3_K": 2.31, "heat_carriers": {"median_free_path_nm": 10, "median_speed_km_per_s": 2.4, "median_lifetime_ps": 3.8, "percent_of_heat_capacity_that_carries_half_the_heat": 1.4}, "frequency_below_which_heat_is_carried_cm-1": {"50%": 57, "90%": 268}, "percent_of_heat_by_frequency_cm-1": {"0 to 100": 67, "100 to 200": 19, "200 to 300": 6, "300 to 400": 3, "400 to 500": 1, "500 to 600": 0, "over 600": 5}, "percent_of_heat_by_branch": {"1": 24, "2": 24, "3": 11, "4": 2, "5": 1, "6": 1, "7 to 66": 37}, "modes_that_carry_the_most_heat": [{"branch": 2, "at": "q = (0, 1/5, 0)", "equivalent_wavevectors": 2, "frequency_cm-1": 34, "speed_km_per_s": 4.1, "lifetime_ps": 21, "percent_of_heat": 3.6}, {"branch": 2, "at": "q = (0, 0, 1/5)", "equivalent_wavevectors": 2, "frequency_cm-1": 27, "speed_km_per_s": 3.8, "lifetime_ps": 31, "percent_of_heat": 3.5}, {"branch": 2, "at": "q = (1/5, 1/5, 0)", "equivalent_wavevectors": 4, "frequency_cm-1": 37, "speed_km_per_s": 3.7, "lifetime_ps": 14, "percent_of_heat": 3.2}, {"branch": 3, "at": "q = (0, 0, 1/5)", "equivalent_wavevectors": 2, "frequency_cm-1": 47, "speed_km_per_s": 6.7, "lifetime_ps": 7.3, "percent_of_heat": 2.5}, {"branch": 1, "at": "q = (0, 0, 1/5)", "equivalent_wavevectors": 2, "frequency_cm-1": 17, "speed_km_per_s": 3.1, "lifetime_ps": 31, "percent_of_heat": 2.4}, {"branch": 2, "at": "q = (1/5, 0, 0)", "equivalent_wavevectors": 2, "frequency_cm-1": 18, "speed_km_per_s": 2.3, "lifetime_ps": 42, "percent_of_heat": 2.2}, {"branch": 3, "at": "q = (1/5, 0, −1/5)", "equivalent_wavevectors": 2, "frequency_cm-1": 53, "speed_km_per_s": 6.7, "lifetime_ps": 4.5, "percent_of_heat": 2.0}, {"branch": 1, "at": "q = (1/5, 0, −1/5)", "equivalent_wavevectors": 2, "frequency_cm-1": 26, "speed_km_per_s": 3.2, "lifetime_ps": 19, "percent_of_heat": 2.0}], "heat_capacity_weighted_anharmonic_linewidth_percent_of_frequency": 3.0, "cubic_forces_at_classical_thermal_displacements_percent_of_harmonic": 16, "four_phonon_percent_of_heat_carrying_phonons_scattering": 14, "tunnelling_percent_of_conductivity": 19}, "structure": {"cell": {"a": 7.75, "b": 7.95, "c": 10.088, "beta": 109.86}, "sites": [["Cu", "8f", 0.1889, 0.0714, 0.4855], ["V", "8f", 0.221, 0.2797, 0.7861], ["O", "4e", 0, 0.6304, 0.25], ["O", "8f", 0.1237, 0.0903, 0.1023], ["O", "8f", 0.2256, 0.0951, 0.8628], ["O", "8f", 0.2395, 0.2511, 0.3731]], "relaxed_in": "r²SCAN", "starting_structure": "a measured one from the Crystallography Open Database"}, "ground_state": {"method": "r²SCAN", "program": "dft", "energy_above_hull_meV_per_atom": 0, "magnetic_order": "antiferromagnetic"}, "notes_on_the_results": {"notes": ["The isotopes' scattering is by Tamura's formula, with each atom's density of modes from our own sum over 15,151 wavevectors, in place of phono3py's widths.", "The four-phonon rates are our own sum of the golden rule. Beside the quartic constants, their amplitude has the cubic ones in second order, which cancel much of the quartic term where stiff bonds swing.", "Resonances, which the three-phonon rates already count, are subtracted from the four-phonon ones, and a rate that then falls below zero is set to zero.", "The direction of the lowest principal value lies 4° from the normal to b and c.", "The conductivity would be 15% higher without four-phonon scattering, and 1% lower in the relaxation-time approximation.", "Our own correction for the longest sound waves, which phono3py's mesh samples poorly, gives 11% of the conductivity.", "A separate calculation of its harmonic spectrum, by frozen waves, found no imaginary mode at its own wavevectors.", "The remaining notes are on the crystal's structure and ground state.", "Without a U, the gap in r²SCAN of a compound with moments on an open d shell can be several times too narrow."]}, "run_times": {"this_property": ["Drawing of randomly displaced supercells: 3 s on 4 vCPUs (AMD EPYC).", "r²SCAN single point, 74 runs (spin-polarised): from 20 s (66 atoms, 6 k-points) to 1.7 min (110 atoms, 12 k-points) on 16 vCPUs, summing to 62 min.", "PBEsol+U single point, 4 runs (22 atoms, spin-polarised): from 21 s to 25 s (both of those: 30 k-points) on 4 vCPUs (AMD EPYC), summing to 93 s.", "PBEsol+U single point (22 atoms, 144 k-points, spin-polarised): 31 s on 16 vCPUs (AMD EPYC).", "PBEsol+U search for the lowest filling of the orbitals, 2 runs (22 atoms, 9 k-points, spin-polarised, light settings): 18 to 27 s each on 4 vCPUs (AMD EPYC).", "PBEsol+U relaxation (22 atoms, 30 k-points, spin-polarised, 8 steps): 22 s on 16 vCPUs (AMD EPYC).", "PBEsol+U single point with band energies, 3 runs (22 atoms, 144 k-points, spin-polarised): from 34 s (bands at 10 k-points) to 42 s (bands at 79 k-points) on 16 vCPUs (AMD EPYC), summing to 1.9 min.", "PBEsol+U DFPT permittivity and Born charges with their ground state (22 atoms, 48 k-points, 360-point k-mesh for the field's response in a reduced basis, spin-polarised): 5.7 min on 32 vCPUs (AMD EPYC).", "phono3py and our own script, phonon Boltzmann transport with three-phonon scattering and randomly sampled four-phonon processes, after a fit of force constants to given forces (22 atoms, 250 three-phonon q-points): 10 min on 16 vCPUs (AMD EPYC).", "Together these used 23 vCPU-hours."]}}